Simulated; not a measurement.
{"formula": "BeAs2", "space_group": "C2/c", "property": "surface energy and band edges", "of": {"face": "(0 0 1)", "termination": "BeAs, with 2 As at 1.40 Å beneath it as cut"}, "method": {"name": "r²SCAN on a slab, with HSE06 for the band edges that are marked so", "program": "dft", "known_error": "In our tests on ten faces, ionisation energies were on average 0.4 eV off in HSE06 and 0.8 in r²SCAN, and up to 1.1 and 1.7 too low (MgO), and seven faces' affinities 0.3 and 0.4 eV off on average, and up to 0.9 and 1.2; the surface energy is untested."}, "notes": ["The band edges are the crystal's own, and leave out the face's states in the gap.", "The cut breaks 14.0 Be–As (2.21 to 2.24 Å) bonds per nm², for the two new faces together.", "The slab is bare and stoichiometric. A learned potential (PET-OMat) chose its cut and starting positions, from which r²SCAN relaxed it, with its middle held. A reconstruction may have been missed."], "structure": {"cell": {"a": 10.694, "b": 10.692, "c": 8.369, "beta": 108.61}, "sites": [["Be", "8f", 0.0826, 0.1862, 0.0755], ["Be", "8f", 0.17, 0.4389, 0.4242], ["As", "4e", 0, 0.0746, 0.25], ["As", "4e", 0, 0.5503, 0.25], ["As", "8f", 0.0798, 0.3125, 0.5705], ["As", "8f", 0.1691, 0.0627, 0.9273], ["As", "8f", 0.2381, 0.3122, 0.2504]], "relaxed_in": "r²SCAN", "starting_structure": "a guess, made by putting other elements into another crystal's structure, and relaxing or resizing it with learned potentials", "slab": {"atoms": 72, "thickness_A": 23.8, "surface_cell": {"a": 7.56, "b": 7.56, "gamma": 90.0}}}, "values": {"surface_energy_J_per_m2": 1.14, "ionisation_energy_eV": 4.62, "electron_affinity_eV": 3.98, "ionisation_energy_hse06_eV": 4.86, "electron_affinity_hse06_eV": 3.84, "gap_at_face_eV": 0.52, "filled_surface_states_above_valence_top_eV": 0.12, "tensile_surface_stress_averaged_over_directions_N_per_m": 0.8, "outer_atoms_move_out_from_slab_middle_A": {"Be": -0.39, "As": 0.03}}, "ground_state": {"method": "r²SCAN", "program": "dft", "energy_above_hull_meV_per_atom": 0, "magnetic_order": "none"}, "notes_on_the_results": {"notes": ["Relaxing forms new Be–Be bonds of 2.07 Å.", "The remaining notes are on the crystal's structure and ground state.", "At its size, the gap in r²SCAN is typically 20 to 40% too narrow, by our tests, and can be under half the real one."]}, "run_times": {"this_property": ["The learned potential PET-OMat, first guess at the structure, which DFT may not use (24 atoms): 9 s on 4 vCPUs (AMD EPYC).", "The learned potential PET-OMat, screening and relaxations of candidate slabs, 4 runs: from 2.5 min (at most 128 atoms, 1 face) to 14 min (at most 128 atoms, 13 faces) on 16 vCPUs (AMD EPYC), summing to 26 min.", "r²SCAN relaxation in a fixed cell, 6 runs (9 k-points, cell with vacuum): from 19 s (48 atoms, 5 steps) to 52 s (72 atoms, 4 steps) on 16 vCPUs (AMD EPYC), summing to 3.8 min.", "r²SCAN single point, 12 runs: from 13 s (48 atoms, 6 k-points, cell with vacuum) to 74 s (72 atoms, 16 k-points, cell with vacuum) on 16 vCPUs (AMD EPYC), summing to 5.8 min.", "r²SCAN single point with band energies, 3 runs (72 atoms, cell with vacuum): from 67 s (12 k-points, bands at 17 k-points) to 1.8 min (16 k-points, bands at 20 k-points) on 16 vCPUs (AMD EPYC), summing to 4.5 min.", "r²SCAN single point with band energies (24 atoms, 45 k-points, bands at 1 k-point): 21 s on 4 vCPUs (AMD EPYC).", "HSE06 single point with band energies, 2 runs (24 atoms, 45 k-points): 38 s (bands at 2 k-points) and 39 s (bands at 1 k-point) on 32 vCPUs (AMD EPYC).", "HSE06 single point, 3 runs (48 atoms, cell with vacuum): from 87 s (6 k-points) to 2.3 min (9 k-points) on 16 vCPUs (AMD EPYC), summing to 5.7 min.", "Together these used 13 vCPU-hours.", "These runs were for 3 cuts of its faces together."]}}